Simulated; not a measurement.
{"formula": "AgSbS2", "space_group": "C2/c", "property": "point defect", "of": {"defect": "Te on Sb's site"}, "method": {"name": "HSE06 supercell at one k-point, with the atoms held where r²SCAN left them after a search in PBEsol, and corrected for its size", "program": "VASP 6.6.1, with our DFT code for the band gap and the permittivities, and pydefect 0.10.1 for the correction", "known_error": "Twenty donors' levels were 0.13 eV from measured ones on average, but the eight deeper than 0.1 eV were 0.3 off and the worst 1.2."}, "notes": ["Charges from +1 to −1 were calculated, in a supercell of 80 atoms whose images lie 12.8 Å apart. There, at one mean-value k-point, away from Γ, VASP relaxed ten defect structures with PBEsol, and then, with r²SCAN, the best at each charge that the defect held. A relaxation stops, often at its first step in the second functional, once it is predicted to gain under 4 meV more in the first or 8 meV in the second, and that gain is counted. One that runs out of steps may have up to 50 meV left. The size correction (after Kumagai and Oba) uses a static permittivity of 11 to 21 by axis.", "Only the nearest neighbours are listed, so longer bonds may be left out.", "The remaining notes are on the crystal's structure and ground state.", "r²SCAN puts Cu's and Ag's filled d levels too high, so such a compound's gap is typically 0.6 to 1.1 eV too narrow, and can close."], "caution": "The crystal's structure or ground state is in some doubt; see the notes after the results.", "structure": {"cell": {"a": 12.796, "b": 4.627, "c": 13.274, "beta": 98.65}, "sites": [["Ag", "4a", 0, 0, 0], ["Ag", "4e", 0, 0.4918, 0.25], ["Sb", "8f", 0.2451, 0.0244, 0.8722], ["S", "8f", 0.1087, 0.3075, 0.4142], ["S", "8f", 0.1439, 0.1522, 0.699]], "relaxed_in": "r²SCAN", "starting_structure": "a measured one from the Crystallography Open Database"}, "values": {"host_band_gap_eV": 2.12, "stable_charges": [1, -1], "transition_levels": [{"charges": "+1/-1", "above_valence_band_eV": 1.12, "below_conduction_band_eV": 1.0}]}, "ground_state": {"method": "r²SCAN", "program": "our DFT code", "energy_above_hull_meV_per_atom": 0, "magnetic_order": "none"}, "notes_on_the_results": {"notes": ["VASP then ran HSE06 on three of the defect's structures and on the perfect cell, with the atoms held. Those are the states that were stable in r²SCAN or might become so, and the hybrid hasn't tested any other charge. The valence-band top is the perfect cell's highest level, moved by r²SCAN's step from its k-point to the true top, and the gap of 2.1 eV is HSE06's by our DFT code. These values leave out spin–orbit coupling, which narrows the ground state's gap by 0.03 eV.", "As the Fermi level rises through the gap, the defect's charge goes from +1 to −1. (+1/−1) lies 1.12 eV above the valence-band top and 1.00 eV below the conduction-band bottom. It takes more than one electron at once (negative U), and there the charge 0 lies 0.19 eV higher.", "Counting from the valence-band top, the study from r²SCAN's energies, in the same gap, has (+1/−1) at 1.13 eV.", "At a charge of +1, it has 3 S at 2.39 to 2.48 Å, where Sb had 3 S at 2.45 to 2.53 Å. At a charge of −1, it has 3 S at 2.44 to 2.67 Å and 1 Ag at 2.89 Å, where Sb had 3 S at 2.45 to 2.53 Å, and lies 1.2 Å off the site, and one S atom has moved 1.0 Å away from the defect's site.", "The remaining notes are on the crystal's structure and ground state.", "Learned potentials relaxed some other structures of this formula and put them higher, and DFT didn't calculate them, so one may still be lower."]}, "run_times": {"this_property": ["Our DFT code, r²SCAN single point (16 atoms, 30 k-points): 12 s on 4 vCPUs (AMD EPYC).", "Our DFT code, HSE06 single point with band energies (16 atoms, 30 k-points, bands at 4 k-points): 2.3 min on 16 vCPUs (AMD EPYC).", "Our DFT code, r²SCAN single point with band energies (16 atoms, 60 k-points, bands at 4 k-points): 20 s on 4 vCPUs (AMD EPYC).", "Our DFT code, r²SCAN DFPT Γ-point phonons, permittivity and Born charges with their ground state (16 atoms, 40 k-points, further k-points of its own for the field's response): 3.3 min on 16 vCPUs (AMD EPYC).", "pydefect, finite-size charge corrections, 11 runs: 2 to 3 s each on 4 vCPUs, summing to 27 s.", "Its runs, timed or not, include those on the perfect crystal, and the semilocal search for the defect's structures."]}}